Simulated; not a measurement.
{"formula": "CeNiGe2", "space_group": "Cmcm", "property": "altermagnetism and spin splitting", "method": {"name": "r²SCAN", "program": "dft", "known_error": "Its classing of a given order agreed with a second analysis for all 137 antiferromagnets in our tests, so it is as sure as the calculated order and structure."}, "notes": ["The remaining notes are on the crystal's structure and ground state.", "r²SCAN leaves the 4f electron of trivalent Ce at the Fermi level, which can make an insulator a metal. A partly filled 4f shell has several states in r²SCAN, and a calculation can end in one that is up to 0.1 eV per atom above the lowest.", "r²SCAN can give a metal moments that are too large, or that the real one lacks, and can choose the wrong order."], "values": {"is_altermagnet": false, "largest_spin_moment_within_a_sphere_μB": 0.88}, "structure": {"cell": {"a": 4.269, "b": 16.62, "c": 4.209}, "sites": [["Ce", "4c", 0, 0.1093, 0.25], ["Ni", "4c", 0, 0.3175, 0.25], ["Ge", "4c", 0, 0.4573, 0.25], ["Ge", "4c", 0, 0.7502, 0.25]], "relaxed_in": "r²SCAN", "starting_structure": "a measured one from the Crystallography Open Database"}, "ground_state": {"method": "r²SCAN", "program": "dft", "energy_above_hull_meV_per_atom": 0, "magnetic_order": "antiferromagnetic"}, "notes_on_the_results": {"notes": ["In the calculated order, spins are opposed in 3/4 of the Ce–Ce pairs at 4.20 Å and in all at 4.27 Å. The real crystal's pattern can be another.", "It isn't an altermagnet, since a translation takes one spin's atoms to the other's, which makes the two spins' bands the same at every k-point. None of the orders that were searched is one."]}}